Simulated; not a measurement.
{"formula": "In2Se3", "space_group": "Cc", "property": "point defect", "of": {"defect": "interstitial In"}, "method": {"name": "HSE06 supercell at one k-point, with the atoms held where r²SCAN+rVV10 left them after a search in PBEsol, and corrected for its size", "program": "VASP 6.6.1, with our DFT code for the band gap and the permittivities, and pydefect 0.10.1 for the correction"}, "notes": ["Charges from +3 to +1 were calculated, in a supercell of 50 atoms whose images lie 11.6 Å apart. There, at one mean-value k-point, away from Γ, VASP relaxed eleven defect structures with PBEsol, and then, with r²SCAN+rVV10, the best at each charge that the defect held. A relaxation stops, often at its first step in the second functional, once it is predicted to gain under 4 meV more in the first or 8 meV in the second, and that gain is counted. One that runs out of steps may have up to 50 meV left. The size correction (after Kumagai and Oba) uses a static permittivity of 9.7 to 13.5 by axis.", "Only its likeliest places were calculated, so a lower one may have been missed. Only the nearest neighbours are listed, so longer bonds may be left out."], "caution": "Some of these results are doubtful; see the notes after them.", "structure": {"cell": {"a": 7.093, "b": 12.275, "c": 7.077, "beta": 109.23}, "sites": [["In", "4a", 0, 0.0847, 0], ["In", "4a", 0.0281, 0.2558, 0.5036], ["Se", "4a", 0.1249, 0.4243, 0.3517], ["Se", "4a", 0.138, 0.2669, 0.8956], ["Se", "4a", 0.1781, 0.0801, 0.3912]], "relaxed_in": "r²SCAN+rVV10", "starting_structure": "a calculated one from the Alexandria database"}, "values": {"host_band_gap_eV": 1.48, "stable_charges": null, "transition_levels": [{"charges": "+3/+1", "above_valence_band_eV": null, "below_conduction_band_eV": null}, {"charges": "+1/0", "above_valence_band_eV": null, "below_conduction_band_eV": null}]}, "ground_state": {"method": "r²SCAN+rVV10", "program": "our DFT code", "energy_above_hull_meV_per_atom": 9, "magnetic_order": "none"}, "repeats": [{"of": "the study of a defect in HSE06", "report": ["Where the record gives no value, any figure that this repeat has for it isn't a value either.", "Our DFT code repeated one HSE06 run for each charge that counts, on the structure that was picked from VASP's runs, with its own PAW files. Counting from the valence-band top, it has (+3/+1) unsettled at 1.08 eV (unsettled at 1.10 eV); (+1/0) shallow, about 0.017 eV from the conduction-band bottom by a hydrogen-like model (shallow, about 0.017 eV from the conduction-band bottom by a hydrogen-like model). VASP's values are in brackets. Any hydrogen-like estimate comes from our DFT code's own mass. The gap, the step from the supercell's k-point to the true valence-band top and the permittivity weren't repeated. Our DFT code's orbitals weren't examined, so VASP's runs decide which states count. A shallow level is a hydrogen-like estimate, and the search for a deeper state wasn't repeated.", "These further numbers aren't settled. A state at a charge of +2 isn't counted, since a carrier is bound less than in r²SCAN with its self-interaction taken out. If it is counted, then by our DFT code's own states, at +3, +2 and +1, the metastable (+3/+2) lies 0.27 eV below the conduction-band bottom.", "VASP finds no acceptor level, and the states that our DFT code repeated give none.", "The repeat doesn't remove any doubt that the notes give."], "run_times": {"this_calculation": ["Our DFT code, HSE06 single point, 4 runs (1 k-point): from 83 s (50 atoms) to 3.7 min (51 atoms, spin-polarised, charged cell) on 16 vCPUs (Intel Xeon), summing to 8.7 min.", "pydefect, finite-size charge corrections, 3 runs: 2 s each on 4 vCPUs (Intel Xeon), summing to 6 s.", "Our DFT code, r²SCAN+rVV10 single point with band energies (10 atoms, 4×4×4 k-mesh, bands at 26 k-points): 40 s on 4 vCPUs (Intel Xeon).", "Together these used 2.4 vCPU-hours."]}}], "notes_on_the_results": {"notes": ["VASP then ran HSE06 on four of the defect's structures and on the perfect cell, with the atoms held. Those are the states that were stable in r²SCAN or might become so, and the hybrid hasn't tested any other charge. The valence-band top is the perfect cell's highest level, moved by r²SCAN's step from its k-point to the true top, and the gap of 1.5 eV is HSE06's by our DFT code.", "As the Fermi level rises through the gap, the defect's charge seems to go from +3 to +1, then 0. (+3/+1) isn't settled: at a charge of +2, the study in r²SCAN, with self-interaction taken out, traps its electron, and the hybrid binds it less than that study does, and by under 0.6 eV if at all, on a structure from that study. Whatever that state's energy, the charges +3 and +1 cross 1.10 eV above the valence-band top and 0.38 eV below the conduction-band bottom. The charge of +1 may not be stable at all, since the state at a charge of +2 may lie lower. (+1/0) is shallow: no supercell had that charge, and a hydrogen-like model with a calculated band mass of 0.16 free-electron masses binds it by roughly 0.017 eV. No negative state was found to be stable in the gap.", "Counting from the valence-band top, the study from r²SCAN+rVV10's energies, in the same gap, has (+3/+2) at 1.01 eV; (+2/+1) at 1.07 eV; (+1/0) shallow, about 0.017 eV from the conduction-band bottom by a hydrogen-like model. That study's energy at a charge of +2 isn't plain r²SCAN's, whose self-interaction tends to spread a carrier. The trapped electron's energy is taken from its orbital, as calculated in the same structure without that carrier. Not all of that study's levels are settled.", "At a charge of +3, it has 4 Se at 2.59 to 2.63 Å. At a charge of +1, it has 5 Se at 2.66 to 3.14 Å and 1 In at 3.23 Å, and one Se atom has moved 0.9 Å away from it.", "With self-interaction taken out, the study in r²SCAN traps an electron 0.47 eV from the conduction-band bottom, at a charge of +2. Methods can differ by half an eV or more on such a carrier, even on one structure.", "No run was made at a charge of 0, so a deeper state there isn't ruled out. No run was made at a negative charge, since the search stops where PBEsol shows no level of the defect's own for more electrons, so such a state isn't ruled out.", "These further numbers aren't settled. A state at a charge of +2 isn't counted, since a carrier is bound less than in r²SCAN with its self-interaction taken out. If it is counted, then by HSE06's own states, at +3, +2 and +1, the metastable (+3/+2) lies 0.25 eV below the conduction-band bottom.", "The remaining notes are on the crystal's structure and ground state.", "The crystal lies 9 meV per atom above another structure of this formula, one built by analogy with a form of In₂S₃, in space group I4_1/amd.", "At its size, the gap in r²SCAN+rVV10 is typically 20 to 40% too narrow, by our tests, and can be under half the real one."], "on_the_method": {"known_error": "This sort of defect wasn't checked systematically, but donors' levels deeper than 0.1 eV were 0.3 eV from measured ones on average, and anion vacancies' 0.5 eV."}}, "run_times": {"this_property": ["Our DFT code, r²SCAN single point, 2 runs (10 atoms): 14 s (36 k-points) and 36 s (135 k-points) on 4 vCPUs (AMD EPYC).", "Our DFT code, r²SCAN single point with band energies, 2 runs (10 atoms, 36 k-points): 15 s (bands at 5 k-points) and 38 s (bands at 64 k-points) on 4 vCPUs (AMD EPYC).", "Our DFT code, HSE06 single point (10 atoms, 4×4×4 k-mesh): 2.8 min on 16 vCPUs (AMD EPYC).", "Our DFT code, r²SCAN single point with band energies (10 atoms, 4×4×4 k-mesh, bands at 4 k-points): 24 s on 4 vCPUs (AMD EPYC).", "Our DFT code, r²SCAN DFPT Γ-point phonons, permittivity and Born charges with their ground state (10 atoms, 100 k-points, further k-points of its own for the field's response): 2.2 min on 16 vCPUs (AMD EPYC).", "pydefect, finite-size charge corrections, 23 runs: 1 to 3 s each on 4 vCPUs, summing to 47 s.", "Its runs, timed or not, include those on the perfect crystal, and the semilocal search for the defect's structures."]}}